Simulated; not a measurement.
{"formula": "C8H14K2O12", "space_group": "P2_1/c", "property": "orbital make-up of the electronic states", "method": {"name": "r²SCAN+rVV10, with Löwdin's projections of the states", "program": "our DFT code", "known_error": "In our tests on 61 crystals, our DFT code and VASP agreed within 0.05 eV on a centre and 1 point on a share nine times in ten, but another choice of orbitals often changes a share by 10 to 60% of itself, and typically moves a centre by 0.1 eV, or by 0.3 for an early metal's d and 0.7 for a metal's p."}, "notes": ["Our DFT code projects the states on free atoms' orbitals, made orthogonal by Löwdin's method, and our own script averages over energy, so counts and shares are approximate.", "A shell's centre is the mean energy of the middle 80% of its filled states, over all its element's atoms, and its marks are the means around their 10% and 90% points. Its count includes its share of the bonds, so a formally empty shell has one too.", "What a shell has below the lowest energy that is counted, as in the 2s bands of N, O and F, is left out, so its count can be short.", "Energies are from the valence-band top, and states are counted down to −12 eV, or −17 for K 3p. A shell may have gaps between its marks, so its centre is a mean and needn't be a level. Weight in a distant band can pull a mark far out, and the centre too.", "The shares of the highest filled and the lowest empty state are means over any states that are degenerate with them. Those within 0.3 eV can differ, since a flatter band nearby can outweigh that state.", "The rest of the states lies in shells that aren't named, such as most elements' outer s, or in no orbital, as between the atoms. Most metals' empty p shells aren't projected on, so their neighbours' counts and shares take in part of that weight.", "The remaining notes are on the crystal's structure and ground state.", "The gap in r²SCAN+rVV10 is typically 20 to 30% too narrow, by our tests."], "values": {"filled_shells": {"K 3p": {"electrons_per_atom": 6.0, "centre_eV": -10.58, "lower_mark_eV": -10.7, "upper_mark_eV": -10.5}, "H 1s": {"electrons_per_atom": 0.5, "centre_eV": -5.79, "lower_mark_eV": -8.7, "upper_mark_eV": -2.2}, "C 2p": {"electrons_per_atom": 2.3, "centre_eV": -4.72, "lower_mark_eV": -8.6, "upper_mark_eV": -1.3}, "O 2p": {"electrons_per_atom": 4.8, "centre_eV": -3.01, "lower_mark_eV": -7.1, "upper_mark_eV": -0.5}}, "shares_within_0.3_eV_of_the_valence_band_top_percent": {"O 2p": 82, "C 2p": 14, "H 1s": 1, "the rest": 3}, "shares_within_0.3_eV_of_the_conduction_band_bottom_percent": {"C 2p": 56, "O 2p": 33, "H 1s": 1, "the rest": 10}, "shares_of_the_highest_filled_state_percent": {"O 2p": 70, "C 2p": 25, "H 1s": 1, "the rest": 4}, "shares_of_the_lowest_empty_state_percent": {"C 2p": 55, "O 2p": 33, "H 1s": 2, "the rest": 10}}, "structure": {"cell": {"a": 8.301, "b": 13.498, "c": 6.303, "beta": 103.44}, "sites": [["K", "4e", 0.0398, 0.1494, 0.3837], ["H", "4e", 0.0261, 0.0823, 0.8543], ["H", "4e", 0.1539, 0.5612, 0.7764], ["H", "4e", 0.2497, 0.6886, 0.582], ["H", "4e", 0.2608, 0.7251, 0.9285], ["H", "4e", 0.265, 0.5156, 0.4862], ["H", "4e", 0.4141, 0.2287, 0.524], ["H", "4e", 0.4153, 0.5577, 0.2205], ["C", "4e", 0.3275, 0.137, 0.0096], ["C", "4e", 0.3742, 0.0303, 0.9966], ["C", "4e", 0.4749, 0.0034, 0.8231], ["C", "4e", 0.4988, 0.5867, 0.8255], ["O", "4e", 0.0384, 0.5433, 0.7658], ["O", "4e", 0.182, 0.7287, 0.4672], ["O", "4e", 0.1866, 0.1647, 0.013], ["O", "4e", 0.3545, 0.6158, 0.8238], ["O", "4e", 0.3714, 0.1234, 0.5545], ["O", "4e", 0.4513, 0.198, 0.0192]], "relaxed_in": "r²SCAN+rVV10", "starting_structure": "a measured one from the Crystallography Open Database"}, "ground_state": {"method": "r²SCAN+rVV10", "program": "our DFT code", "energy_above_hull_meV_per_atom": 100, "magnetic_order": "none"}, "notes_on_the_results": {"notes": ["The highest energy at which K 3p holds most of the states is −10.45 eV, with no empty range between that and the next filled states."]}, "run_times": {"this_property": ["Our DFT code, r²SCAN+rVV10 single point with density of states (72 atoms, 36 k-points, 315-point k-mesh for the density of states): 2.7 min on 16 vCPUs (AMD EPYC)."]}}